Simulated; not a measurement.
{"formula": "Mo2C", "space_group": "Pbcn", "property": "dilute substitutional solute", "of": {"solute": "Al"}, "method": {"name": "r²SCAN supercell, relaxed in a fixed cell and corrected for its strain", "program": "dft", "known_error": "In pure non-magnetic metals, plain r²SCAN missed 22 measured heats of solution by 0.13 eV on average and up to 0.5, 32 changes of volume by 0.6 Å³ and up to 3.8, with transition metals' the worst, and 18 bindings with a vacancy by 0.07 eV and up to 0.2, and all three heats at saturation were 0.3 to 0.7 eV too high; no compound was checked."}, "notes": ["One atom of Al took the place of one of Mo or C in a supercell of 48 atoms that repeats every 9.3 Å, and the atoms were relaxed in the fixed cell. Each of two unlike sites was calculated.", "No site between the atoms was calculated. Each relaxation kept its starting symmetry, so a lower form with less would have been missed. Zero-point motion and the entropy of vibrations are left out."], "values": {"replaces": "Mo", "heat_of_solution_from_its_element_eV": 0.27, "chemical_potential_of_the_replaced_atom_for_that_heat_from_its_element_eV": -0.08, "heat_of_solution_at_saturation_eV": 1.06, "change_of_volume_Å3_per_solute_atom": -1.3}, "structure": {"cell": {"a": 4.721, "b": 6.053, "c": 5.211}, "sites": [["Mo", "8d", 0.2456, 0.1223, 0.0797], ["C", "4c", 0, 0.3778, 0.25]], "relaxed_in": "r²SCAN", "starting_structure": "a calculated one from the Materials Project"}, "ground_state": {"method": "r²SCAN", "program": "dft", "energy_above_hull_meV_per_atom": 0, "magnetic_order": "none"}, "notes_on_the_results": {"notes": ["Its heat of solution on Mo is 0.27 eV, counted from fcc Al (space group Fm-3m). That is for the growth of the host that favours the solute most, with a chemical potential, counted from the element at 0 K, of −0.08 eV for Mo, in equilibrium with solid MoC from the Materials Project. It would be 4.31 eV on C, in the growth that favours each. So those differences aren't site preferences. In a growth in which the host is poorest in Mo, the Al prefers the site of Mo to that of C by 4.20 eV. In a growth in which the host is poorest in C, the Al prefers the site of Mo to that of C by 3.96 eV. At saturation the heat on Mo is 1.06 eV, with chemical potentials, counted from the elements at 0 K, of −0.78 eV for Al and −0.08 eV for Mo, in equilibrium with solid MoC from the Materials Project and solid Mo₃Al from the Materials Project. The higher that is, the less dissolves.", "Relaxing moves the nearest atoms: 3 C by 0.02 Å inwards on average. By the cell's stress and the host's bulk modulus, each atom of Al would shrink the crystal by 1.3 Å³, or 11% of a mean atom's volume. No moment was put on the solute."]}, "run_times": {"this_property": ["Choice of a supercell: 1 s on 16 vCPUs (Intel Xeon).", "r²SCAN single point (12 atoms, 1,024 k-points): 49 s on 4 vCPUs (Intel Xeon Platinum 8259CL).", "r²SCAN single point, 4 runs: from 7 s (12 atoms, 1,024 k-points) to 2.5 min (48 atoms, 256 k-points) on 16 vCPUs (AMD EPYC), summing to 3.8 min.", "r²SCAN single point, 2 runs (48 atoms): 4 s (3×3×3 k-mesh, spin-polarised) and 8 s (256 k-points) on one H100 GPU.", "r²SCAN relaxation in a fixed cell, 3 runs (48 atoms, 3×3×3 k-mesh): from 32 s (4 steps) to 59 s (7 steps) on 16 vCPUs (AMD EPYC), summing to 2.4 min.", "r²SCAN relaxation in a fixed cell (48 atoms, 3×3×3 k-mesh, 4 steps): 4 s on one H100 GPU.", "Together these used 1.7 vCPU-hours and 17 s of an H100.", "Its runs, timed or not, include those on the perfect crystal, but not any shared ones behind its elements' energies and its competing phases."]}}